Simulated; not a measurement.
{"formula": "Mg2Ag2Ga3", "space_group": "C2/m", "property": "orbital make-up of the electronic states", "method": {"name": "r²SCAN, with Löwdin's projections of the states", "program": "our DFT code", "known_error": "In our tests on 61 crystals, our DFT code and VASP agreed within 0.05 eV on a centre and 1 point on a share nine times in ten, but another choice of orbitals often changes a share by 10 to 60% of itself, and typically moves a centre by 0.1 eV, or by 0.3 for an early metal's d and 0.7 for a metal's p."}, "notes": ["Our DFT code projects the states on free atoms' orbitals, made orthogonal by Löwdin's method, and our own script averages over energy, so counts and shares are approximate.", "A shell's centre is the mean energy of the middle 80% of its filled states, over all its element's atoms, and its marks are the means around their 10% and 90% points. Its count includes its share of the bonds, so a formally empty shell has one too.", "Energies are from the Fermi level, and states are counted down to −12 eV, or −17 for Ga 4s and Ga 4p. A shell may have gaps between its marks, so its centre is a mean and needn't be a level. Weight in a distant band can pull a mark far out, and the centre too.", "Densities of states are of both spins, and are converged to about 5%, except beside narrow peaks and in dips. Those at the Fermi level are averaged over about 0.1 eV, so beside a steep edge they take in its tail.", "The rest of the states lies in shells that aren't named, such as most elements' outer s, or in no orbital, as between the atoms. Most metals' empty p shells aren't projected on, so their neighbours' counts and shares take in part of that weight."], "structure": {"cell": {"a": 9.814, "b": 4.325, "c": 6.658, "beta": 114.16}, "sites": [["Mg", "4i", 0.3456, 0, 0.2204], ["Ag", "4i", 0.3631, 0, 0.7934], ["Ga", "2a", 0, 0, 0], ["Ga", "4i", 0.1107, 0, 0.4454]], "relaxed_in": "r²SCAN", "starting_structure": "a calculated one from the Alexandria database"}, "values": {"filled_shells": {"Ag 4d": {"electrons_per_atom": 9.7, "centre_eV": -5.91, "lower_mark_eV": -6.7, "upper_mark_eV": -4.9}, "Ga 4s": {"electrons_per_atom": 1.3, "centre_eV": -6.67, "lower_mark_eV": -9.6, "upper_mark_eV": -1.7}, "Ga 4p": {"electrons_per_atom": 2.7, "centre_eV": -3.52, "lower_mark_eV": -7.6, "upper_mark_eV": -0.7}}, "states_at_the_fermi_level_per_eV_per_atom": 0.26, "mean_states_per_eV_per_atom_in_ranges_from_the_fermi_level": {"−1.5 to 0 eV": 0.31, "−0.3 to 0 eV": 0.29, "0 to 0.3 eV": 0.26, "0 to 1.5 eV": 0.3}, "shares_at_the_fermi_level_percent": {"Ga 4p": 55, "Ga 4s": 13, "Ag 4d": 5, "the rest": 27}, "states_at_the_fermi_level_per_eV_per_atom_of_its_element": {"Ag 4d": 0.047, "Ga 4s": 0.079, "Ga 4p": 0.34}}, "ground_state": {"method": "r²SCAN", "program": "our DFT code", "energy_above_hull_meV_per_atom": 60, "magnetic_order": "none"}, "notes_on_the_results": {"notes": ["Within 1.5 eV of the Fermi level the density of states, per eV and atom and averaged over about 0.1 eV, is highest (0.35) at −1.15 eV. Within 1.5 eV of the Fermi level it is lowest (0.25) at +0.15 eV."]}, "run_times": {"this_property": ["Our DFT code, r²SCAN single point with density of states (7 atoms, 486 k-points, 3,179-point k-mesh for the density of states): 31 s on 16 vCPUs (AMD EPYC)."]}}